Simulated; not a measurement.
{"formula": "Sr2La6Cu3IrO16", "space_group": "C2/m", "property": "band gap and magnetic moments under pressure", "method": {"name": "r²SCAN, from cells of slightly less and more volume with the shape and atoms relaxed, at 0 K", "program": "The DFT code (and the DFT code for the ground state's spin–orbit coupling)", "known_error": "In our tests of r²SCAN on nine mostly stiff crystals without moments, the gap's dE/d ln V was on average 1.0 eV from the measured one and its dE/dP 7 meV per GPa, though a soft crystal's error per GPa can be many times that, and those tests say nothing of a magnet's slopes."}, "notes": ["The slopes leave out spin–orbit coupling, which can change them.", "The remaining notes are on the crystal's structure and ground state.", "r²SCAN binds monovalent Cu in oxides too weakly against divalent Cu and the metal, by about 0.1 eV for each Cu atom in our test against measurement. So it makes Cu₂O unstable against CuO and Cu, though the real one is stable.", "The magnetic orders were compared without spin–orbit coupling, which is strong on Ir, and can change which is lowest.", "r²SCAN can choose the wrong magnetic order, or give one to a crystal that really has none."], "caution": "Some of these results are doubtful; see the notes after them.", "values": {"gap_slope_with_pressure_meV_per_GPa": -4.1, "gap_slope_with_log_volume_eV": 0.57, "least_direct_gap_slope_with_log_volume_eV": 0.34, "log_moment_slope_with_log_volume": 0.38, "hydrostatic_bulk_modulus_GPa": 136}, "structure": {"cell": {"a": 17.09, "b": 5.362, "c": 10.956, "beta": 129.96}, "sites": [["Sr", "4i", 0.3634, 0, 0.3781], ["La", "4i", 0.1394, 0, 0.3833], ["La", "4i", 0.142, 0, 0.909], ["La", "4i", 0.3562, 0, 0.8519], ["Cu", "2a", 0, 0, 0], ["Cu", "4i", 0.5011, 0, 0.7539], ["Ir", "2c", 0, 0, 0.5], ["O", "4i", 0.1584, 0, 0.6254], ["O", "4i", 0.1814, 0, 0.1741], ["O", "4i", 0.3085, 0, 0.0138], ["O", "4i", 0.316, 0, 0.5718], ["O", "8j", 0.0049, 0.2525, 0.1276], ["O", "8j", 0.0223, 0.2496, 0.6517]], "relaxed_in": "r²SCAN", "starting_structure": "a calculated one from the Materials Project"}, "ground_state": {"method": "r²SCAN", "program": "The DFT code, and the DFT code for spin–orbit coupling, in r²SCAN's locally collinear form", "energy_above_hull_meV_per_atom": 38, "band_gap_eV": 0.35, "band_gap_with_spin_orbit_eV": 0.44, "magnetic_order": "ferrimagnetic", "kind_of_order_is_decided_in_this_method": false}, "notes_on_the_results": {"notes": ["With 1% less and more volume (steps of 0.01 in ln V), and the shape and atoms relaxed, in the same magnetic order, the pressure changes by +1.39 and −1.33 GPa, which is a bulk modulus of 136 GPa. Each 1% of volume changes a by 0.40%, b by 0.27% and c by 0.31%, and the angles too.", "The r²SCAN gap changes by −6 meV when squeezed and by +5 meV when stretched, so dE/d ln V is 0.57 eV and dE/dP is −4.1 meV per GPa.", "The least direct gap changes by −4 meV when squeezed and by +3 meV when stretched, so its dE/d ln V is 0.34 eV and its dE/dP is −2.5 meV per GPa.", "The integral of the spin density's size, which is 0.12 μB per atom, changes by −0.39% when squeezed and by +0.37% when stretched, so d ln m/d ln V is 0.38. The net moment doesn't change.", "A slope of under 1 eV in the volume is within the method's error, so even its sign is unsure.", "The remaining notes are on the crystal's structure and ground state.", "The magnetic order is undecided, since the lowest states are too close to rank with confidence.", "Without a U, the gap in r²SCAN of a compound with moments on an open d shell can be several times too narrow.", "The two runs' gaps are 0.44 eV with the coupling and 0.37 eV without it. The gap with the coupling is given as it stands, so its difference from the ground state's own gap includes the change of PAW data. The spins' common axis was held where it started, and another may be lower in energy.", "With spin–orbit coupling, Ir's spin density can point many ways within each atom, and r²SCAN has no unique form for that. The run with it takes the locally collinear form, which follows the spin's direction at each point. The gap and Ir's spin can depend strongly on that choice, and on the code. The projected form, which is the DFT code's default and takes only the spin along one axis, tends to give narrower gaps, and the multicollinear form wider ones. None is known to be the most accurate."]}, "run_times": {"this_property": ["r²SCAN relaxation in a fixed cell, 7 runs (28 atoms, 120 k-points, spin-polarised): from 31 s (2 steps) to 5.3 min (5 steps) on 16 vCPUs, summing to 19 min.", "r²SCAN single point with band energies, 3 runs (28 atoms, 120 k-points, bands at 43 k-points, spin-polarised): 71 s to 1.7 min each on 16 vCPUs (Intel Xeon), summing to 4.4 min.", "Together these used 6.3 vCPU-hours."]}}